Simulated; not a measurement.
{"formula": "Ba6Mg7H26", "space_group": "Immm", "property": "refractive index and optical absorption", "method": {"name": "r²SCAN by independent particles, moved to HSE06's gap, without excitons, local fields, phonons or spin–orbit coupling", "program": "dft", "known_error": "In our tests on 54 crystals with direct gaps over 1.2 eV, it missed the refractive index measured below the gap by 3% on average, while Abbe numbers were about a quarter too high, and absorption near the edge was often only half the measured."}, "notes": ["The onsets share the error of HSE06's gap. In our tests on 150 semiconductors to which it gave 1 to 4 eV, HSE06 missed the measured gap by 0.3 eV on average, and was up to about 1 eV too narrow in ionic ones.", "Coordinates of k are in the reciprocal axes of the conventional cell.", "The remaining notes are on the crystal's structure and ground state.", "The gap in r²SCAN is typically 20 to 30% too narrow, by our tests."], "values": {"refractive_index_at_long_wavelengths": 1.97, "electronic_permittivity": 3.89, "refractive_index_at_589_nm": 2.04, "refractive_index_at_589_nm_by_polarisation": {"along a": 2.05, "along b": 2.04, "along c": 2.04}, "birefringence_at_long_wavelengths": 0.014, "birefringence_at_589_nm": 0.015, "abbe_number": 20, "onset_of_direct_absorption_at_1_per_μm_eV": 4.32, "onset_above_band_gap_eV": 0.33, "onset_of_direct_absorption_at_10_per_μm_eV": 4.95, "direct_absorption_at_589_nm_per_μm": 0, "efficiency_of_an_ideal_solar_cell_0.5_μm_thick_by_direct_absorption_percent": 0.0}, "structure": {"cell": {"a": 5.779, "b": 11.901, "c": 14.907}, "sites": [["Ba", "4i", 0, 0, 0.144], ["Ba", "8l", 0, 0.2407, 0.3525], ["Mg", "2b", 0, 0.5, 0.5], ["Mg", "4f", 0.2546, 0.5, 0], ["Mg", "4g", 0, 0.2415, 0], ["Mg", "4j", 0.5, 0, 0.2813], ["H", "4i", 0, 0, 0.4108], ["H", "4j", 0.5, 0, 0.129], ["H", "4j", 0.5, 0, 0.4132], ["H", "8l", 0, 0.2244, 0.127], ["H", "8n", 0.2497, 0.1147, 0], ["H", "8n", 0.2645, 0.3378, 0], ["H", "16o", 0.2311, 0.3878, 0.2455]], "relaxed_in": "r²SCAN", "starting_structure": "a calculated one from the Materials Project"}, "ground_state": {"method": "r²SCAN", "program": "dft", "energy_above_hull_meV_per_atom": 0, "magnetic_order": "none"}, "notes_on_the_results": {"notes": ["Every transition is moved up by 0.48 eV, which makes the least direct gap 4.32 eV, as in HSE06. The band gap in HSE06 is 3.99 eV, and without phonons nothing is absorbed between the two.", "The transition across r²SCAN's least direct gap, at a point near k = (0.42, 0.01, 1), is weak: its Kane energy 2|p|²/m is 0.70 eV, as a mean over polarisations (0.00 along a, 0.00 along b and 2.1 along c). The first transition at that point whose mean Kane energy is 1 eV or more lies 0.63 eV higher.", "Some polarisation reaches 1 per μm at 4.32 eV, and at 4.51 eV all of them do, a spread of 0.19 eV. By axis, it is first reached at 4.51 eV along a, 4.34 eV along b and 4.32 eV along c.", "Up to 11 eV, the mean ε₂, smoothed, has a peak of 6.8 at 6.7 eV."]}, "run_times": {"this_property": ["HSE06 single point with band energies (39 atoms, 16 k-points, bands at 8 k-points): 35 s on 16 vCPUs (AMD EPYC).", "r²SCAN single point with independent-particle optics, 2 runs (39 atoms, 45 k-points): 12 s (1 k-point for the optics, 96 empty bands) and 3.0 min (142 empty bands) on 16 vCPUs (AMD EPYC).", "Together these used 61 vCPU-minutes."]}}